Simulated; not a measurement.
{"title": "Diffusion of Be through Ti₃SiC₂, by Si vacancies", "series": ["Be in conducting carbides, on a non-metal's site", "Guests in Ti₃SiC₂, on the Si site"], "method": "Plane-wave PAW DFT in our DFT code, in a neutral periodic cell of the ideal crystal, of fixed size, at 0 K, with no zero-point energy or spin–orbit coupling. The learned potential PET-OMat-S 1.0 proposed starting structures, and gives none of the values. r²SCAN relaxed them with quicker settings: a 2×2×2 k-mesh, a smearing of 0.2 eV, coarser grids, larger cores for a host's late metals, and plane waves that fade out around 390 eV. r²SCAN's energies are single points at those structures, on a 6×6×4 mesh (interpolated from a coarser one) with that cutoff at 390 eV and a search for lower electronic and magnetic states, and are extrapolated from a smearing of 0.1 eV to none. PBEsol, RPBE and optB86b-vdW gave single points on the coarse mesh, with spin only where r²SCAN has moments and with those structures stretched to each one's own lattice, and take r²SCAN's correction for the mesh.", "search": "The potential found 9 forms and tried 52 paths between them. r²SCAN then made 9 relaxations, screened the saddles that could matter by single points, and made 5 climbing-image elastic bands, from bent starts. No saddle's vibrations were calculated. The search allows one vacancy, within 6.1 Å of the guest, and at most one host atom on a wrong site, so it leaves out clusters of vacancies. This is diffusion through the perfect lattice, while in a real film grain boundaries are often much faster.", "definitions": "The migration barrier is the highest saddle of the lowest path found on which the guest can travel without end, over the defect's lowest form. The pair has to travel as a whole, so the vacancy must also get round the guest, or leave it and come back. A binding energy is positive where the two attract. The activation energies are the highest saddle over the lone guest on its site, with and without the cost of making the vacancy, and hold at low temperature while few guests are paired. But where a vacancy costs less than the binding energy, most guests on these sites are paired in equilibrium, so the one with equilibrium vacancies counts from the pair, and equals the migration barrier. Clusters aren't allowed for. A guest that prefers another sort of site has to pay that difference too. A removed host atom joins its own pure element (hexagonal close-packed Ti; diamond-cubic Si; diamond), so energies for different sites aren't for one equilibrium. A relaxation volume is by how much the defect would swell the crystal at a fixed shape (which the bulk modulus also assumes), and directions are on the conventional cell's three axes.", "known_errors": "Against measurements, the main method's activation energies with equilibrium vacancies, taken at a pure element's chemical potential or midway between the two and not at these records' narrower limits, were 51% off on average (2.25 eV, and at worst 101% too high, for Mo in MoSi₂) for 10 cases in TiC, ZrC, NbC, NiAl, MoSi₂, TiSi₂, CoSi₂ and TiN, and 9 were too high. That misses our mark for the values. The other functionals erred alike. The cell's size and the search's limits explain a part. The rest, which wasn't tested, is probably that real samples are off stoichiometry, and diffuse by clusters of defects or along boundaries. So diffusion in a real film may be many decades faster. The barrier wasn't checked apart from the other terms. In tests, a final mesh 1.6 times as dense moved 9 barriers by 0.01 eV on average (0.4% of their size, and 0.03 eV at most), and 21 vacancies' formation energies by 0.03 eV on average (1.4% of their size, and 0.13 eV at most). Cells of twice the size moved 14 barriers by 0.09 eV on average (3.0% of their size, and 0.39 eV at most), and 12 vacancies' formation energies by 0.07 eV on average (2.3% of their size, and 0.29 eV at most). VASP in our DFT code's place moved 7 barriers by 0.01 eV on average (0.3% of their size, and 0.02 eV at most), and 4 vacancies' formation energies by 0.01 eV on average (0.3% of their size, and 0.02 eV at most). The search can miss a lower path or form. Of 53 routes that a test searched again, twice as hard and with other potentials, 4 ended with a saddle or a resting form over 0.1 eV lower, and 2 with one that much higher, by up to 23% of the barrier. Binding energies are less sure in proportion. The denser mesh moved 7 of them by 0.03 eV on average (9% of their size, and 0.06 eV at most), and the larger cells moved 10 by 0.04 eV (10%, and 0.14 eV at most).", "host": {"name": "Ti₃SiC₂", "structure": "layered MAX phase", "space_group": "P6_3/mmc (194)", "r²SCAN lattice constants, Å": [3.067, 3.067, 17.681], "r²SCAN bulk modulus, GPa": 193, "supercell": "192 sites, at least 12.27 Å from their images", "formation energy, eV per atom": {"r²SCAN": -0.97, "PBEsol": -0.93, "RPBE": -0.86, "optB86b-vdW": -0.93}, "r²SCAN mean Bader charges, e": {"Ti": 1.62, "Si": -1.04, "C": -1.92}}, "values": {"migration barrier, eV": {"r²SCAN": 0.78, "PBEsol": 0.86, "RPBE": 0.77, "optB86b-vdW": 0.81}, "vacancy's formation energy, eV": {"against pure Si": {"r²SCAN": 2.04, "PBEsol": 2.48, "RPBE": 1.96, "optB86b-vdW": 2.3}}, "activation energy with equilibrium vacancies, eV": {"against pure Si": {"r²SCAN": 2.83, "PBEsol": 3.34, "RPBE": 2.73, "optB86b-vdW": 3.13}}, "binding energy of the lowest pair, eV": {"r²SCAN": -0.02, "PBEsol": 0.0, "RPBE": -0.01, "optB86b-vdW": -0.02}, "activation energy at a fixed concentration of vacancies, eV": {"r²SCAN": 0.79, "PBEsol": 0.86, "RPBE": 0.77, "optB86b-vdW": 0.84}, "r²SCAN binding energy of a pair 5.31 Å apart, eV": -0.02, "the path's highest hop that moves the guest": {"in which": "the guest moves 3.14 Å", "its top over the lowest pair, eV": {"r²SCAN": 0.78, "PBEsol": 0.74, "RPBE": 0.72, "optB86b-vdW": 0.71}}, "directions": "That barrier is for travel within the (0 0 1) plane or any equivalent. No way in all three dimensions was established. A vacancy that goes further than 6.1 Å from the guest wasn't tried, and might open more directions at that barrier.", "agreement": "r²SCAN, PBEsol, RPBE and optB86b-vdW put the migration barrier from 0.77 to 0.86 eV, a spread of 12% of r²SCAN's value."}, "rates": {"about": "Each is log₁₀ of a rate in s⁻¹, as ν exp(−E/kT) with that functional's energy. ν is 5.8 THz, the frequency in a sine-shaped well of the limiting hop's r²SCAN height, length and mass. That leaves out the entropy and the number of equivalent hops, which can add two or more decades, and an error of 0.1 eV is 0.75 decades at 400 °C.", "one pair's passages over the highest saddle": {"100 °C": {"r²SCAN": 2.3, "PBEsol": 1.2, "RPBE": 2.4, "optB86b-vdW": 1.8}, "400 °C": {"r²SCAN": 7.0, "PBEsol": 6.4, "RPBE": 7.0, "optB86b-vdW": 6.7}, "800 °C": {"r²SCAN": 9.1, "PBEsol": 8.7, "RPBE": 9.2, "optB86b-vdW": 8.9}}}, "the lowest form, in r²SCAN": {"form": "The guest is on a site of Si, 0.08 Å from its centre. Empty site: Si (5.2 Å from the guest).", "guest's nearest atoms' distances, Å": {"Ti": [2.68, 2.68, 2.68, 2.68, 2.75, 2.75], "Si": [2.79, 2.79, 2.92, 2.94, 3.03, 3.03]}, "guest's Bader charge, e": -0.29, "guest's Bader volume, Å³": 12.8, "guest's moment, μB": 0.0, "relaxation volume, Å³": -0.2, "atoms around the guest (x y z from it, Å)": "Ti -1.44 0.92 2.06; Ti -1.44 0.92 -2.07; Ti 0.08 -1.71 -2.07; Ti 0.08 -1.71 2.07; Ti 1.59 0.91 2.05; Ti 1.59 0.91 -2.05; Si -1.42 -2.40 0.00; Si -2.79 -0.04 0.00; Si 1.53 -2.49 0.00; Si -1.41 2.58 0.00; Si 3.03 0.02 0.00; Si 1.54 2.61 0.00"}, "the highest saddle, in r²SCAN": {"on a hop in which": "the guest moves 3.14 Å", "guest's nearest atoms' distances, Å": {"Si": [2.26, 2.9], "Ti": [2.49, 2.49, 2.83, 2.83, 2.84, 2.84]}, "guest's Bader charge, e": -0.03, "guest's Bader volume, Å³": 14.1, "guest's moment, μB": 0.0, "relaxation volume, Å³": 0.2, "atoms around the guest (x y z from it, Å)": "Si 1.96 1.12 0.00; Ti -1.16 -0.67 2.10; Ti -1.16 -0.67 -2.10; Ti 0.40 1.95 2.02; Ti 0.40 1.95 -2.02; Ti 1.90 -0.64 2.01; Ti 1.90 -0.64 -2.01; Si -2.51 -1.45 0.00; C 0.38 0.21 3.18; C 0.38 0.21 -3.18"}, "path": {"about": "Energies here are r²SCAN's with the quicker settings, over form A, which is the lowest with the final ones. These hops can be repeated without end, and each round advances the guest by 2.66 Å along [2 1 0] on average.", "forms": {"A": {"energy, eV": 0.0, "form": "The guest is on a site of Si, 0.08 Å from its centre. Empty site: Si (5.2 Å from the guest)."}, "B": {"energy, eV": 0.09, "form": "The guest is on a site of Si, 0.08 Å from its centre. Empty site: Si (5.4 Å from the guest)."}, "C": {"energy, eV": 0.13, "form": "The guest is on a site of Si, 0.2 Å from its centre. Empty site: Si (3.1 Å from the guest)."}, "D": {"energy, eV": 0.23, "form": "The guest is on a site of Si, 0.29 Å from its centre. Empty or shared sites: Si (3.3 Å from the guest), Si (3.3 Å from the guest). An atom of Si lies off the sites, 2.26 Å from the guest."}}, "hops": [{"from": "B", "to": "C", "in which": "an atom of Si moves 2.99 Å", "top, eV": 0.74}, {"from": "C", "to": "D", "in which": "an atom of Si moves 1.57 Å", "top, eV": 0.25}, {"from": "D", "to": "C", "in which": "an atom of Si moves 1.57 Å", "top, eV": 0.25}, {"from": "C", "to": "C", "in which": "the guest moves 3.14 Å", "top, eV": 0.74}, {"from": "C", "to": "B", "in which": "an atom of Si moves 2.99 Å", "top, eV": 0.74}]}, "run_times": ["r²SCAN relaxation of the perfect supercell, in our DFT code (192 atoms): 189 s on 16 vCPUs (AMD EPYC).", "r²SCAN single points at the full cutoff, on the fine mesh with a search for lower electronic states, and on the coarse mesh, in our DFT code, 2 runs (191 to 192 atoms): 1,131 to 1,144 s each on 32 vCPUs (AMD EPYC, Intel Xeon).", "single points in PBEsol, RPBE, optB86b-vdW, in our DFT code, 2 runs (191 to 192 atoms): 349 to 435 s each on 8 vCPUs (AMD EPYC, Intel Xeon).", "relaxations of a reference crystal or molecule in each functional, in our DFT code, 10 runs (2 to 12 atoms): 4 to 38 s each on 8 vCPUs (AMD EPYC).", "a search for forms and paths with the learned potential PET-OMat-S 1.0, which only proposes structures (191 atoms): 1,190 s on 8 vCPUs (AMD EPYC).", "a stretch of the search for the lowest path, which is many r²SCAN relaxations and elastic bands, in our DFT code (191 atoms): 188 s on one H100.", "r²SCAN single points at the full cutoff, on the fine mesh with a search for lower electronic states, and on the coarse mesh, in our DFT code, 5 runs (191 to 192 atoms): 55 to 98 s each on one H100.", "single points in PBEsol, RPBE, optB86b-vdW, in our DFT code, 2 runs (191 to 192 atoms): 20 to 56 s each on one H100.", "a search for single sites' forms with the learned potential PET-OMat-S 1.0, which only proposes structures, 2 runs (191 to 192 atoms): 73 to 1,335 s each on 4 vCPUs (AMD EPYC).", "r²SCAN relaxations of one site, in our DFT code, 2 runs (191 to 192 atoms): 210 to 332 s each on 8 vCPUs (AMD EPYC, AMD EPYC 9755)."]}